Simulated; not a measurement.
{"formula": "Ag6Te2Se", "space_group": "C2/m", "property": "phonon spectrum", "method": {"name": "harmonic phonons by finite displacements in r²SCAN", "program": "Our DFT code for the forces and phonopy 4.13 for the interpolation, with our own scripts for the force constants and sums", "known_error": "In our tests of r²SCAN, 11 of 136 crystals with a measured structure had an imaginary mode, and in 7 crystals whose lowest mode was at 20i to 73i cm⁻¹, VASP's lay within 9 cm⁻¹ of it."}, "notes": ["The force constants are from frozen waves at 6 distinct wavevectors, on a superlattice that is at least 9 Å across. The softest waves were calculated again with more k-points.", "The electrons are smeared by 0.15 eV, which weakens any anomaly that comes from the Fermi surface.", "The zone's boundary is listed only where a wave doubles the cell.", "In a metal an imaginary mode can depend on the functional: in our test on a compound without moments, one of about 70i cm⁻¹ in r²SCAN was a real 75 in PBEsol.", "The k-points can move a metal's low modes far: in our tests a denser mesh raised one by half in one metal, and made a large imaginary one real in another.", "The dispersion's lines are in the reciprocal axes of the conventional cell, and run from Γ up to the wave that doubles the primitive cell. A point with * is interpolated, which is least sure for the lowest branches, and can make a real mode imaginary. On a superlattice under 10 Å across, a low mode with * can be off by half or more, as one was in our test of HfVGe.", "A negative frequency is an imaginary one.", "Wavevectors q are in the reciprocal axes of the conventional cell.", "The values leave out spin–orbit coupling.", "The remaining notes are on the crystal's structure and ground state.", "r²SCAN puts Cu's and Ag's filled d levels too high, so such a compound's gap is typically 0.6 to 1.1 eV too narrow, and can close."], "caution": "Some of these results are doubtful; see the notes after them.", "values": {"has_imaginary_modes": true, "most_imaginary_frequency_cm-1": -22, "most_imaginary_at": "q = (1/2, 1/2, 1/2)", "highest_frequency_cm-1": 159, "optical_frequencies_at_gamma_cm-1": [23, 30, 37, 40, 43, 50, 56, 57, 57, 58, 70, 73, 83, 88, 90, 96, 100, 104, 124, 127, 129, 133, 134, 154], "frequencies_at_zone_boundary_cm-1": {"q = (1/2, 1/2, 1/2)": [-22, 11, 16, 33, 33, 36, 43, 52, 57, 59, 59, 61, 74, 79, 80, 86, 87, 103, 104, 111, 116, 123, 128, 135, 137, 140, 153], "q = (1, 0, 0)": [-15, 20, 28, 28, 38, 44, 44, 53, 55, 60, 66, 70, 71, 72, 76, 80, 82, 89, 93, 113, 114, 115, 124, 128, 128, 136, 159], "q = (1/2, 1/2, 0)": [-10, 25, 30, 35, 36, 41, 47, 48, 56, 59, 66, 69, 69, 71, 76, 78, 85, 89, 98, 109, 111, 116, 123, 124, 130, 137, 151], "q = (1, 0, 1/2)": [-2, 31, 36, 36, 39, 41, 42, 46, 49, 52, 57, 60, 69, 78, 83, 85, 86, 100, 111, 118, 120, 122, 126, 131, 138, 139, 152], "q = (0, 0, 1/2)": [17, 28, 30, 32, 38, 38, 50, 51, 52, 54, 58, 64, 67, 73, 81, 82, 83, 104, 112, 112, 118, 124, 128, 133, 133, 143, 153]}, "dispersion_cm-1": {"(ζ, 0, 0)": {"ζ = 0": [0, 0, 0, 23, 30, 37, 40, 43, 50, 56, 57, 57, 58, 70, 73, 83, 88, 90, 96, 100, 104, 124, 127, 129, 133, 134, 154], "ζ = 1/2*": [-6, 14, 21, 31, 37, 38, 43, 45, 48, 56, 58, 63, 70, 73, 74, 83, 88, 89, 93, 104, 107, 122, 125, 129, 129, 136, 157], "ζ = 1": [-15, 20, 28, 28, 38, 44, 44, 53, 55, 60, 66, 70, 71, 72, 76, 80, 82, 89, 93, 113, 114, 115, 124, 128, 128, 136, 159]}, "(0, ζ, 0)": {"ζ = 0": [0, 0, 0, 23, 30, 37, 40, 43, 50, 56, 57, 57, 58, 70, 73, 83, 88, 90, 96, 100, 104, 124, 127, 129, 133, 134, 154], "ζ = 1/2*": [13, 16, 30, 35, 38, 41, 45, 49, 55, 59, 67, 68, 71, 73, 75, 78, 85, 85, 102, 105, 115, 118, 120, 124, 129, 138, 152], "ζ = 1": [-15, 20, 28, 28, 38, 44, 44, 53, 55, 60, 66, 70, 71, 72, 76, 80, 82, 89, 93, 113, 114, 115, 124, 128, 128, 136, 159]}, "(0, 0, ζ)": {"ζ = 0": [0, 0, 0, 23, 30, 37, 40, 43, 50, 56, 57, 57, 58, 70, 73, 83, 88, 90, 96, 100, 104, 124, 127, 129, 133, 134, 154], "ζ = 1/4*": [25, 25, 31, 38, 40, 43, 44, 51, 52, 53, 53, 58, 59, 72, 73, 84, 89, 89, 103, 107, 115, 124, 125, 132, 132, 139, 152], "ζ = 1/2": [17, 28, 30, 32, 38, 38, 50, 51, 52, 54, 58, 64, 67, 73, 81, 82, 83, 104, 112, 112, 118, 124, 128, 133, 133, 143, 153]}}, "density_of_states": {"bin_width_cm-1": 10, "percent_of_modes": [1, 3, 5, 9, 9, 9, 9, 10, 7, 3, 5, 7, 8, 8, 1, 4], "percent_imaginary": 0.9}, "mean_frequency_cm-1": null, "zero_point_energy_meV_per_atom": null, "vibrational_entropy_J_per_K_mol_atoms": null, "isochoric_heat_capacity_J_per_K_mol_atoms": null}, "structure": {"cell": {"a": 14.852, "b": 6.236, "c": 4.807, "beta": 107.61}, "sites": [["Ag", "4g", 0, 0.2439, 0], ["Ag", "8j", 0.1613, 0.2377, 0.7622], ["Te", "4i", 0.3314, 0, 0.7487], ["Se", "2c", 0, 0, 0.5]], "relaxed_in": "r²SCAN", "starting_structure": "a calculated one from the Alexandria database"}, "ground_state": {"method": "r²SCAN", "program": "our DFT code", "energy_above_hull_meV_per_atom": 32, "magnetic_order": "none"}, "notes_on_the_results": {"notes": ["There are imaginary modes at 4 of the 6 wavevectors that were calculated. The lowest calculated mode is 22i cm⁻¹ at q = (1/2, 1/2, 1/2). It has 75% of its kinetic energy on Ag and 17% on Te. Ag moves furthest. So the crystal, as calculated, would probably distort at 0 K, unless zero-point motion prevents it. Heat can make such a structure stable, which harmonic phonons can't show.", "The sums over the modes don't count as values, since they need every mode to be real. With every imaginary mode, which is 0.9% of all, taken as a real one of the same size, the sums over the zone give a mean frequency of 78 cm⁻¹, a zero-point energy of 14.5 meV per atom, and at 298 K an entropy of 53.6 and a heat capacity of 24.6 J/(K·mol of atoms). The lowest gap in the spectrum runs from 143 to 151 cm⁻¹.", "It's calculated as a metal, without LO–TO splitting, so if the real crystal has a gap, the top of each band of modes may be too low."]}, "run_times": {"this_property": ["Our DFT code, r²SCAN single point, 130 runs: from 13 s (9 atoms, 384 k-points) to 2.9 min (18 atoms, 420 k-points) on 16 vCPUs (AMD EPYC), summing to 3.2 h.", "phonopy, phonon spectrum and thermal properties from given force constants (9 atoms): 1 s on 4 vCPUs (AMD EPYC).", "phonopy, phonon density of states from given force constants (9 atoms): 1 s on 4 vCPUs (AMD EPYC).", "phonopy, phonon dispersion from given force constants (9 atoms): 1 s on 4 vCPUs (AMD EPYC).", "Together these used 52 vCPU-hours."]}}